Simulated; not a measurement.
{"formula": "UFe8Al4", "space_group": "I4/mmm", "property": "surface energy and work function", "of": {"face": "(1 1 0)", "termination": "half a plane of Fe, with 2 Al at 0.92 Å beneath it as cut"}, "method": {"name": "r²SCAN on a slab", "program": "dft", "known_error": "In our r²SCAN tests on four faces of Fe and Ni, work functions were 0.25 to 1.0 eV too low, and Fe's mean surface energy matched measurement; other magnets' are untested."}, "notes": ["The slab was started in the crystal's magnetic order, and no other was tried at the face.", "Its f electrons can settle in other orbitals than the crystal's, which isn't checked directly. In our tests that moved a metal's surface energy by about 0.1 J/m², and made an oxide's far too high.", "The surface stress is rough: in our test on one face of a metal, it went from 0.8 to 1.9 N/m with the mesh and the thickness.", "The moments are sizes, for each element's outermost atoms, however deep those lie. Each is within a sphere whose radius is about 0.4 of its atom's shortest bond, so a change in that bond at the face changes the value by that alone.", "The cut leaves half of one plane on each side, and a face that ends in a whole plane can have very different values.", "The cut breaks 27.1 Fe–Al (2.62 to 2.74 Å), 20.3 Al–Al (2.60 to 3.04 Å), 20.3 Fe–Fe (2.42 to 2.49 Å) and 6.8 U–Fe (3.28 Å) bonds per nm², for the two new faces together.", "The slab is bare and stoichiometric. A learned potential (PET-OMat) chose its cut and starting positions, from which r²SCAN relaxed it. A reconstruction may have been missed, and no other thickness was tried.", "The values leave out spin–orbit coupling.", "The remaining notes are on the crystal's structure and ground state.", "r²SCAN puts the magnetic metals Cr, Fe and Co too low in energy beside many of their compounds, so one that has been made can seem unstable, most of all where that element is among its competing phases.", "A partly filled 5f shell has several states in r²SCAN, and a calculation can end in one that is up to 0.1 eV per atom above the lowest, with another gap and another ranking of the magnetic orders. In our tests, r²SCAN's volumes for metals with moments on uranium ran from 4% too small to 7% too large.", "DFT can miss strong correlation in the 5f bands of uranium, so the real states at the Fermi level may be quite different.", "r²SCAN can give a metal moments that are too large, or that the real one lacks, and can choose the wrong order."], "caution": "Some of these results are doubtful; see the notes after them.", "structure": {"cell": {"a": 8.633, "c": 4.843}, "sites": [["U", "2a", 0, 0, 0], ["Fe", "8f", 0.25, 0.25, 0.25], ["Fe", "8j", 0.2798, 0.5, 0], ["Al", "8i", 0.3492, 0, 0]], "relaxed_in": "r²SCAN", "starting_structure": "a calculated one from the Materials Project", "slab": {"atoms": 52, "thickness_A": 12.2, "surface_cell": {"a": 6.57, "b": 9.49, "gamma": 71.6}}}, "values": {"surface_energy_J_per_m2": 1.98, "work_function_eV": 4.54, "tensile_surface_stress_averaged_over_directions_N_per_m": -0.1, "outer_atoms_move_out_from_slab_middle_A": {"Fe": -1.16}, "moment_within_spheres_of_topmost_atoms_μB": {"Fe": 0.94, "U": 1.14}, "their_moment_within_spheres_in_the_crystal_μB": {"Fe": 2.38, "U": 2.47}}, "ground_state": {"method": "r²SCAN", "program": "dft", "energy_above_hull_meV_per_atom": 83, "magnetic_order": "ferrimagnetic"}, "notes_on_the_results": {"notes": ["Relaxing forms new U–Fe bonds of 2.01 Å in place of severed ones.", "It moves Fe atoms by up to 1.4 Å, so the values are of a face that has rearranged, and may no longer end as it was cut.", "The remaining notes are on the crystal's structure and ground state.", "The ground state's moments on uranium are the spins alone, without the orbital moments that spin–orbit coupling brings. The real moments on uranium, and their order, may be quite different, and in many such metals they vanish."]}, "run_times": {"this_property": ["The learned potential PET-OMat, first guess at the structure, which DFT may not use (13 atoms): 8 s on 4 vCPUs (AMD EPYC).", "The learned potential PET-OMat, screening and relaxations of candidate slabs, 3 runs (at most 96 atoms): from 80 s (1 face) to 6.0 min (12 faces) on 16 vCPUs (AMD EPYC), summing to 9.6 min.", "r²SCAN relaxation in a fixed cell, 3 runs (spin-polarised, cell with vacuum): from 5.2 min (39 atoms, 36 k-points, 6 steps) to 7.2 min (52 atoms, 24 k-points, 5 steps) on 16 vCPUs (Intel Xeon), summing to 19 min.", "r²SCAN single point, 6 runs (spin-polarised): from 1.8 min (13 atoms, 1,296 k-points) to 8.5 min (39 atoms, 81 k-points, cell with vacuum) on 16 vCPUs (Intel Xeon), summing to 34 min.", "Together these used 17 vCPU-hours.", "These runs were for 3 cuts of its faces together."]}}